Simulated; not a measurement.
{"formula": "SrY3", "space_group": "P-6m2", "property": "optical response and colour of a metal", "method": {"name": "r²SCAN", "program": "dft", "known_error": "In our tests on 21 metals, its reflectance near 633 nm missed the measured one by 4 percentage points in the median, but by 19 to 28 in copper, TiN and AuAl₂, and in an earlier test by 38 in VN."}, "notes": ["The spectrum is that of independent particles, without local fields or spin–orbit coupling. The free electrons' damping isn't calculated, but taken as 0.1 eV. The transitions between bands are smeared by 0.1 eV, and their lifetimes, which would smooth peaks and dips, are left out.", "A reflectance is a flat surface's at normal incidence, and the colour is that of its mirror reflection in daylight. They and ε are means over polarisations. The film is free-standing and has that mean ε, and the sunlight is AM1.5G. The sphere is far smaller than the wavelength, and a value for a range is a mean over photon energy.", "These are the figures of the magnetic order that is given, and can change much with that order. The plasma energy and colour can be far off if the moments are false. Its magnetic order, with its orbitals, has less symmetry than the structure, and so adds to any difference between polarisations. Domains, or warmth, would average that part out.", "The lowest plasmon is taken as the first energy at which ε₁ rises through zero with an ε₂ under 2, or under 5 if that zero is sharp. The strongest peak of energy loss can lie far higher. Over 8 eV ε₁ often grazes zero, so the plasmon can be many eV wide, and another zero could have counted. Its energy hasn't been tested against measurement.", "The remaining notes are on the crystal's structure and ground state.", "r²SCAN can give a metal moments that are too large, or that the real one lacks, and can choose the wrong order."], "structure": {"cell": {"a": 3.751, "c": 12.255}, "sites": [["Sr", "1a", 0, 0, 0], ["Y", "1b", 0, 0, 0.5], ["Y", "2h", "1/3", "2/3", 0.2698]], "relaxed_in": "r²SCAN", "starting_structure": "a calculated one from the Alexandria database"}, "values": {"unscreened_plasma_energy_of_free_electrons_eV": 1.75, "least_unscreened_plasma_energy_over_polarisations_eV": 1.25, "polarisation_of_plasmon_and_onset": "across c", "lowest_plasmon_eV": 10.66, "interband_onset_eV": null, "reflectance_percent": {"450 nm": 56, "550 nm": 57, "633 nm": 54, "650 nm": 54}, "permittivity_at_633_nm": {"ε1": -1.5, "ε2": 19}, "interband_ε2": {"0.5 eV": 34, "0.75 eV": 33, "1 eV": 23, "1.25 eV": 23, "1.5 eV": 21, "2 eV": 18, "3 eV": 7.5, "5 eV": 2.8}, "plasmonic_quality_−ε1/ε2_at_633_nm": 0.08, "colour_CIELAB": {"L*": 80, "a*": -2, "b*": -1, "C*": 2}, "sunlight_absorbed_by_an_opaque_piece_percent": 45, "daylight_through_a_10_nm_film_percent": 26, "width_of_hyperbolic_range_eV": 0.0, "absorption_of_a_small_sphere_in_water_um2_per_um3": {"400 to 700 nm": 22, "700 to 1350 nm": 5.7}, "mean_interband_ε2_from_800_to_2500_nm": 27}, "ground_state": {"method": "r²SCAN", "program": "dft", "energy_above_hull_meV_per_atom": 101, "magnetic_order": "ferrimagnetic"}, "notes_on_the_results": {"notes": ["The free electrons' plasma energy is 1.75 eV (1.9 across c and 1.2 along c). The plasmon is given for light polarised across c, where the crystal conducts best. That polarisation's ε₁ first rises through zero at 0.36 eV, but with an ε₂ of 40 that is too damped to count as a plasmon. The lowest zero that is sharp, or has little loss, is the plasmon at 10.66 eV. By axis, the lowest plasmons are: none under 8 eV (a zero at 0.36 eV is too damped) across c and 6.08 eV (a zero at 1.58 eV is too damped) along c.", "Up to 8 eV, the mean ε₂ of the transitions between bands has a local peak of 3.7 at 7.3 eV. For light polarised across c, the ε₂ of the transitions between bands is already over 1 at 0.3 eV, the lowest energy that is looked at, so no onset is given. A clear window, in which it stays under 1 just above the plasmon, is looked for only where the plasmon lies under 5 eV.", "At 633 nm, by axis, ε is −3.0 + 19i across c and 1.4 + 18i along c. Depending on the polarisation, it reflects 56% across c and 50% along c, a contrast of 6 points.", "Between 0.5 and 5 eV, a small sphere of it in water absorbs with its most prominent peak at 4.21 eV, where its cross-section for each volume is 111 μm² per μm³ and ε is −2.5 + 2.8i for the polarisation that absorbs most. The sphere's plasmon needs ε₁ near −3.5 and a small ε₂.", "From 6.08 eV to 7.26 eV, ε₁ is negative for one polarisation and positive for another, and that is the widest of several such stretches. But to count as hyperbolic it has to be larger in size than ε₂ in both, and no such range is 0.05 eV wide. Within that stretch it comes nearest at 6.88 eV, where ε is −0.99 + 2.6i across c and 1.2 + 2.5i along c."]}, "run_times": {"this_property": ["r²SCAN single point with independent-particle optics (4 atoms, 1,800 k-points, 83 bands, k·p interpolation between the k-points, spin-polarised): 70 s on 16 vCPUs (AMD EPYC)."]}}